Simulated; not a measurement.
{"formula": "SrSiF6", "space_group": "R-3m", "property": "phonon spectrum", "method": {"name": "harmonic phonons by finite displacements in r²SCAN", "program": "Our DFT code for the forces and phonopy 4.13 for the interpolation, with our own scripts for the force constants and sums", "known_error": "In our tests of r²SCAN, 11 of 136 crystals with a measured structure had an imaginary mode, and in 7 crystals whose lowest mode was at 20i to 73i cm⁻¹, VASP's lay within 9 cm⁻¹ of it."}, "notes": ["The force constants are from frozen waves at 13 distinct wavevectors, on a superlattice that is at least 18 Å across.", "The LO–TO splitting is from Born charges and ε∞ found by perturbation theory in our DFT code with r²SCAN.", "The optical frequencies at Γ are without the shift of the longitudinal modes.", "The zone's boundary is listed only where a wave doubles the cell.", "The dispersion's lines are in the reciprocal axes of the conventional cell, and run from Γ up to the wave that doubles the primitive cell. A point with * is interpolated, which is least sure for the lowest branches, and can make a real mode imaginary. At ζ = 0 the longitudinal modes have their shift for that direction.", "A negative frequency is an imaginary one.", "Wavevectors q are in the reciprocal axes of the conventional cell. After ≡ comes the shortest equivalent one.", "The remaining notes are on the crystal's structure and ground state.", "The gap of a halide in r²SCAN is typically 25 to 35% too narrow, by our tests."], "caution": "Some of these results are doubtful; see the notes after them.", "values": {"has_imaginary_modes": null, "highest_frequency_cm-1": 840, "optical_frequencies_at_gamma_cm-1": [-14, 108, 108, 148, 148, 154, 293, 293, 307, 406, 412, 412, 454, 454, 501, 501, 502, 679, 709, 709, 727], "highest_longitudinal_frequency_at_gamma_cm-1": 840, "frequencies_at_zone_boundary_cm-1": {"q = (1/2, 0, 1/2)": [73, 77, 94, 114, 120, 123, 141, 170, 172, 270, 292, 300, 392, 409, 417, 455, 472, 487, 490, 516, 671, 714, 717, 836], "q = (0, 1/2, 1)": [81, 93, 94, 107, 107, 137, 160, 165, 169, 246, 282, 292, 379, 405, 422, 457, 476, 485, 515, 535, 668, 696, 763, 774], "q = (0, 0, 3/2) ≡ (0, 1, 1/2)": [97, 97, 117, 117, 117, 139, 163, 163, 204, 219, 280, 280, 386, 386, 415, 473, 473, 526, 530, 530, 669, 714, 714, 750]}, "dispersion_cm-1": {"(ζ, 0, 0)": {"ζ = 0": [-14, 0, 0, 0, 108, 148, 148, 154, 186, 293, 293, 307, 406, 412, 412, 454, 469, 501, 501, 502, 679, 709, 727, 823], "ζ = 3/8*": [51, 53, 94, 94, 105, 129, 150, 156, 170, 280, 290, 293, 401, 410, 410, 458, 473, 493, 508, 508, 674, 705, 742, 806], "ζ = 3/4": [83, 85, 100, 105, 115, 150, 155, 159, 160, 257, 286, 287, 387, 400, 417, 466, 478, 489, 508, 515, 667, 714, 758, 776], "ζ = 9/8*": [86, 88, 94, 107, 112, 151, 154, 160, 163, 259, 284, 286, 386, 396, 419, 468, 475, 491, 506, 516, 666, 723, 751, 775], "ζ = 3/2": [81, 93, 94, 107, 107, 137, 160, 165, 169, 246, 282, 292, 379, 405, 422, 457, 476, 485, 515, 535, 668, 696, 763, 774]}, "(ζ, ζ, 0)": {"ζ = 0": [-14, 0, 0, 0, 108, 148, 148, 154, 186, 293, 293, 307, 406, 412, 412, 454, 469, 501, 501, 502, 679, 709, 727, 823], "ζ = 1/6*": [36, 44, 77, 78, 103, 141, 141, 156, 178, 288, 291, 296, 403, 409, 414, 456, 472, 492, 506, 508, 676, 706, 737, 813], "ζ = 1/4": [50, 63, 95, 105, 114, 135, 137, 156, 170, 275, 288, 293, 396, 409, 416, 457, 476, 486, 509, 516, 673, 703, 746, 802], "ζ = 1/3*": [62, 79, 92, 119, 127, 129, 142, 157, 167, 261, 285, 292, 388, 408, 418, 457, 480, 481, 512, 524, 670, 699, 754, 789], "ζ = 1/2": [81, 93, 94, 107, 107, 137, 160, 165, 169, 246, 282, 292, 379, 405, 422, 457, 476, 485, 515, 535, 668, 696, 763, 774]}, "(0, 0, ζ)": {"ζ = 0": [-14, 0, 0, 0, 108, 108, 148, 148, 238, 293, 293, 307, 406, 412, 412, 454, 454, 501, 501, 517, 679, 709, 709, 840], "ζ = 3/8*": [46, 46, 58, 106, 114, 114, 140, 140, 207, 293, 293, 300, 406, 408, 408, 460, 460, 487, 487, 518, 674, 724, 724, 830], "ζ = 3/4": [74, 74, 113, 113, 115, 133, 147, 147, 161, 281, 289, 289, 397, 397, 413, 469, 469, 483, 483, 516, 667, 741, 741, 802], "ζ = 9/8*": [91, 91, 91, 112, 112, 155, 162, 162, 166, 251, 282, 282, 388, 388, 419, 473, 473, 508, 508, 519, 667, 730, 730, 766], "ζ = 3/2": [97, 97, 117, 117, 117, 139, 163, 163, 204, 219, 280, 280, 386, 386, 415, 473, 473, 526, 530, 530, 669, 714, 714, 750]}}, "density_of_states": {"bin_width_cm-1": 50, "percent_of_modes": [1, 11, 17, 9, 1, 12, 0, 4, 8, 13, 8, 0, 0, 4, 7, 4, 2], "percent_imaginary": "<0.1"}, "mean_frequency_cm-1": null, "zero_point_energy_meV_per_atom": null, "vibrational_entropy_J_per_K_mol_atoms": null, "isochoric_heat_capacity_J_per_K_mol_atoms": null}, "structure": {"cell": {"a": 6.968, "c": 6.643}, "sites": [["Sr", "3a", 0, 0, 0], ["Si", "3b", 0, 0, 0.5], ["F", "18h", 0.1129, 0.8871, 0.651]], "relaxed_in": "r²SCAN", "starting_structure": "a calculated one, made by putting other elements into a structure from the Materials Project or the Crystallography Open Database and relaxing it with the learned potential PET-OMat"}, "ground_state": {"method": "r²SCAN", "program": "our DFT code", "energy_above_hull_meV_per_atom": 0, "magnetic_order": "none"}, "notes_on_the_results": {"notes": ["It isn't settled whether any mode is imaginary. The lowest calculated mode is 14i cm⁻¹ at Γ. That mode's stiffness is within the calculation's noise of zero. It has 100% of its kinetic energy on F, and moves the atoms mostly perpendicular to c. F moves furthest.", "The sums over the modes don't count as values, since they need every mode to be real, which is in doubt. With every imaginary mode taken as a real one of the same size, the sums over the zone give a mean frequency of 354 cm⁻¹, a zero-point energy of 65.9 meV per atom, and at 298 K an entropy of 21.3 and a heat capacity of 19.0 J/(K·mol of atoms). The lowest gap in the spectrum runs from 307 to 379 cm⁻¹.", "The remaining notes are on the crystal's structure and ground state.", "Learned potentials relaxed some other structures of this formula and put them higher, and DFT didn't calculate them, so one may still be lower."]}, "run_times": {"this_property": ["Our DFT code, r²SCAN single point, 28 runs: from 6 s (8 atoms, 128 k-points) to 19 s (16 atoms, 64 k-points) on 4 vCPUs (AMD EPYC), summing to 6.6 min.", "Our DFT code, r²SCAN single point, 63 runs (32 atoms, 32 k-points): 10 to 18 s each on 16 vCPUs, summing to 14 min.", "Our DFT code, r²SCAN DFPT permittivity and Born charges with their ground state (8 atoms, 5×5×5 k-mesh, further k-points of its own for the field's response): 9 s on 4 vCPUs (AMD EPYC).", "phonopy, phonon spectrum and thermal properties from given force constants (8 atoms): 2 s on 4 vCPUs (AMD EPYC).", "phonopy, phonon density of states from given force constants (8 atoms): 2 s on 4 vCPUs (AMD EPYC).", "phonopy, phonon dispersion from given force constants (8 atoms): 2 s on 4 vCPUs (AMD EPYC).", "Together these used 4.2 vCPU-hours."]}}